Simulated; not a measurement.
{"subject": "A step of wet etching: the Si–O bond of Si(OH)₃–OC₂H₅, attacked in water by OH⁻, with 3 further water molecules", "context": "The cluster is a free molecule that stands for one site of deposited SiO₂, with no lattice to hold it. The etchant is met in TMAH, KOH and ammonia baths. Clusters and etchants are crossed systematically, so this needn't be a workable etch, and one step's rate isn't a film's etch rate.", "cluster_smiles": "CC[O:2][Si:1](O)(O)O", "etchant_smiles": "[OH-:3]", "numbered_atoms": "1 is the centre, 2 leaves it, and 3 or an atom like it attacks. Protons on N, O, S and halogens are free to move, so the names are of the starting forms.", "total_charge": -1, "method": {"search": "A learned potential (OrbMol-v2), with a correction for the solvent that we fitted to DFT, searched at random for the complexes, intermediates and saddles, with protons passing directly or by way of the other molecules. It kept only paths on which the named etchant breaks the named bond, though a water may bind the centre too, and which leave the cluster's other bonds whole. So an attack by another of the molecules, on another bond or on a capping group may be faster. Most of that search ran on a quicker network that we taught to copy the potential, which then refined the lowest. All structures are closed shells, so no path by way of radicals, or of the solid's own electrons and holes, was searched.", "structures_and_vibrations": "B3LYP-D4 in PySCF, in a C-PCM continuum of water with SMD's radii (but at least 2 Å for metals), then converged the lowest candidates, followed each saddle downhill to both its ends by relaxations in short steps, and gave the vibrations, by differences of its forces. Its basis is def2-SVP on H to F, and def2-TZVP on heavier atoms without the main groups' f functions, with diffuse functions on N, chalcogens and halogens. Every structure, vibration and energy here is from DFT or beyond. ", "energies": "Final energies are single points by PySCF, in the def2-TZVPD basis with density fitting, in SMD's continuum of water at 25 °C, with SMD18's radii for Br and I and at least 2 Å for each metal. Elements past Kr have def2's scalar-relativistic core potentials, and there is no other relativity, no spin–orbit coupling and no counterpoise correction. The second continuum is C-PCM, with 1.2 times the van der Waals radii (1.32 Å for H, and at least 2.4 Å for metals) and no surface tensions. The values in a vacuum are on the same structures. There most ions with two or more negative charges don't bind their last electrons, which only the basis holds in. CCSD(T) is a composite estimate of its basis limit in a vacuum, with ωB97M-V's solvation energy added: Hartree–Fock in quadruple zeta, MP2's correlation extrapolated from triple and quadruple zeta (both by PySCF), and Psi4's DLPNO-CCSD(T) less its local MP2 in triple zeta, with its normal cut-offs, but for a tight one on pairs and looser ones on triples. The bases are jun-cc-pV(n+d)Z for H, B to F and Al to Cl, cc-pwCVnZ for the d block, and aug-cc-pwCVnZ less its highest diffuse shell for the heavier p block, with core potentials from Cu on. The d block's outer cores and the heavier p block's d shells are correlated, and other cores are frozen. On 14 small reactions of ours, the local approximation was 0.014 eV (0.6% of their mean size) from canonical CCSD(T) on average, and at most 0.04 eV (3%), and bound every complex a little too weakly.", "charges_and_bond_orders": "Charges, Wiberg's bond orders (both in intrinsic atomic orbitals) and frontier levels are ωB97M-V's in SMD. Atoms are numbered by their lines in that point's own structure, and angles are in degrees.", "free_energies": "A free energy adds to each method's energy the zero-point and thermal terms of a rigid rotor and harmonic oscillator, with Grimme's free-rotor entropy for soft modes, at 1 mol/L. Each state is the lowest arrangement that was found for it, with no symmetry number or entropy of conformers, so values are for one bond. Changes of conformer and of hydrogen bonds, the moves of protons away from an intermediate's centre or within the reactants' and products' complexes, and a metal's uptake of water are all taken to be fast.", "barriers_and_rates": "The barrier is the largest rise in free energy along the path, from the separate reactants, their complex, or any intermediate that is reached before that rise's top. B3LYP-D4, with estimated thermal terms, judges which minima off the path are so reached. But where such a minimum seemed deep enough to raise the barrier, and its way in lay within about 30 kJ/mol of that top, ωB97M-V at 25 °C settles it for all methods. Every method's barrier is along the path that is lowest by ωB97M-V, which needn't be its own lowest. Rates are Eyring's, with no tunnelling or recrossing. The continuum is that of pure water at 25 °C at every temperature, which is a rough stand-in for a hot or concentrated bath, and its own entropy is counted in the energy. Bringing molecules together costs a gas's entropy here, so a barrier from the separate reactants probably grows too fast with temperature, by roughly 15 kJ/mol in 100 K, and these rates give no reliable activation energy."}, "known_errors": "These calculations missed their check against measurements, in every method. On 31 measured rates of molecules in water, ωB97M-V's barriers are 13 kJ/mol (17%) off on average, which is over a hundredfold in rate. It orders 49 of 53 clearly different pairs of molecules' rates rightly, but its differences are about as far off as the measured ones are large. Against 19 etch rates of Si, Ge and their compounds, each taken as one site's barrier, it's 27 kJ/mol (30%) off, and orders only 16 of 21 clear pairs rightly, so it doesn't predict selectivities. Its 22 activation energies are 30 kJ/mol (51%) too low on average. No molecule tested an oxidation, fluoride's attack on Si, or any bond of Si or Ge but Si–O, and nothing tested HfO₂, ZrO₂, a low-k film or any III–V compound but AlN. For Si–O bonds, ωB97M-V's barriers are 13 kJ/mol (19%) too high on average for four methylsiloxanes with H₃O⁺ and OH⁻, but 30 (30%) too low against six etch rates of silica. Water's own path also runs in such a bath, so a barrier above water's doesn't mean that this etchant slows the step. In our own tests, three new searches in place of the one, with an earlier and less thorough way of following them up, moved 102 barriers by 4 kJ/mol (6%) on average, 13 of them by over 10, and by at most 26. Converging and vibrating the structures again in a triple-zeta basis on every atom moved 21 smaller cases' barriers by 1.2 kJ/mol (1.4%) on average, and by at most 4. The forces leave out the grid's response. Adding it, on a finer grid, moved 34 structures' free energies by 0.3 kJ/mol on average (0.4% of a typical barrier), and by at most 3.", "separate_reactants": {"about": "The zero of every level is the cluster alone at 1 mol/L, and the etchant together with its waters at 1 mol/L, each in the continuum.", "cluster": {"centre": "Si4", "centre's_charge": 1.95, "centre's_neighbours": [{"atoms": "Si4–O3", "group": "O(C), which leaves", "length_ang": 1.627, "bond_order": 0.74, "charge": -0.77, "hydrogen_bonds_accepted": 0}, {"atoms": "Si4–O5", "group": "OH", "length_ang": 1.637, "bond_order": 0.75, "charge": -0.91, "hydrogen_bonds_accepted": 0, "angle_from_the_leaving_atom": 102}, {"atoms": "Si4–O6", "group": "OH", "length_ang": 1.637, "bond_order": 0.75, "charge": -0.91, "hydrogen_bonds_accepted": 0, "angle_from_the_leaving_atom": 114}, {"atoms": "Si4–O7", "group": "OH", "length_ang": 1.637, "bond_order": 0.75, "charge": -0.92, "hydrogen_bonds_accepted": 0, "angle_from_the_leaving_atom": 114}], "highest_filled_eV": -10.734, "lowest_empty_eV": 0.693, "imaginary_modes_counted_as_real_per_cm": ["8i"]}, "etchant_with_its_waters": {"molecules": "OH⁻ + 3 H₂O", "highest_filled_eV": -9.85}}, "mechanism": "associative: the centre takes a new group, and the bond breaks afterwards", "lowest_path_found": [{"point": "the reactants' complex", "molecules": "SiC₂H₇O₄⁻ + 4 H₂O", "free_energy_at_25_C_kJ_per_mol": {"ωB97M-V": -9.2, "PBE0-D3(BJ)": -8.5, "r²SCAN-D4": -14.5, "LC-ωPBE-D3(BJ)": -1.1, "CCSD(T)": -8.2, "ωB97M-V in C-PCM": -12.0}, "energy_without_thermal_terms_by_ωB97M-V_kJ_per_mol": -92.4, "centre": "Si4", "centre's_charge": 1.87, "centre's_neighbours": [{"atoms": "Si4–O3", "group": "O(C), which leaves", "length_ang": 1.673, "bond_order": 0.64, "charge": -0.76, "hydrogen_bonds_accepted": 1}, {"atoms": "Si4–O5", "group": "OH", "length_ang": 1.654, "bond_order": 0.71, "charge": -0.95, "hydrogen_bonds_accepted": 0, "angle_from_the_leaving_atom": 108}, {"atoms": "Si4–O6", "group": "O", "length_ang": 1.583, "bond_order": 0.98, "charge": -1.09, "hydrogen_bonds_accepted": 2, "angle_from_the_leaving_atom": 109}, {"atoms": "Si4–O7", "group": "OH", "length_ang": 1.66, "bond_order": 0.71, "charge": -0.92, "hydrogen_bonds_accepted": 0, "angle_from_the_leaving_atom": 108}]}, {"point": "saddle 1", "what": "Between the two ends of its descents, Si4–O8 forms.", "unstable_mode_per_cm": "183i", "that_mode_mostly_changes": ["Si4–O8"], "free_energy_at_25_C_kJ_per_mol": {"ωB97M-V": 39.1, "PBE0-D3(BJ)": 44.4, "r²SCAN-D4": 34.9, "LC-ωPBE-D3(BJ)": 48.9, "CCSD(T)": 43.3, "ωB97M-V in C-PCM": 35.1}, "energy_without_thermal_terms_by_ωB97M-V_kJ_per_mol": -40.8, "centre": "Si4", "centre's_charge": 1.88, "centre's_neighbours": [{"atoms": "Si4–O3", "group": "O(C), which leaves", "length_ang": 1.673, "bond_order": 0.65, "charge": -0.79, "hydrogen_bonds_accepted": 0}, {"atoms": "Si4–O5", "group": "OH", "length_ang": 1.644, "bond_order": 0.75, "charge": -0.93, "hydrogen_bonds_accepted": 0, "angle_from_the_leaving_atom": 100}, {"atoms": "Si4–O6", "group": "OH", "length_ang": 1.658, "bond_order": 0.72, "charge": -0.92, "hydrogen_bonds_accepted": 0, "angle_from_the_leaving_atom": 96}, {"atoms": "Si4–O7", "group": "OH", "length_ang": 1.662, "bond_order": 0.71, "charge": -0.92, "hydrogen_bonds_accepted": 0, "angle_from_the_leaving_atom": 99}, {"atoms": "Si4–O8", "group": "OH", "length_ang": 2.373, "bond_order": 0.22, "charge": -0.9, "hydrogen_bonds_accepted": 2, "angle_from_the_leaving_atom": 175}]}, {"point": "intermediate 1", "what": "an adduct", "molecules": "SiC₂H₉O₅⁻ + 3 H₂O", "free_energy_at_25_C_kJ_per_mol": {"ωB97M-V": 11.6, "PBE0-D3(BJ)": 20.5, "r²SCAN-D4": 13.0, "LC-ωPBE-D3(BJ)": 20.3, "CCSD(T)": 11.8, "ωB97M-V in C-PCM": 12.8}, "energy_without_thermal_terms_by_ωB97M-V_kJ_per_mol": -78.3, "centre": "Si4", "centre's_charge": 1.85, "centre's_neighbours": [{"atoms": "Si4–O3", "group": "O(C), which leaves", "length_ang": 1.77, "bond_order": 0.53, "charge": -0.75, "hydrogen_bonds_accepted": 1}, {"atoms": "Si4–O5", "group": "OH", "length_ang": 1.689, "bond_order": 0.68, "charge": -0.93, "hydrogen_bonds_accepted": 0, "angle_from_the_leaving_atom": 91}, {"atoms": "Si4–O6", "group": "OH", "length_ang": 1.71, "bond_order": 0.64, "charge": -0.9, "hydrogen_bonds_accepted": 1, "angle_from_the_leaving_atom": 90}, {"atoms": "Si4–O7", "group": "OH", "length_ang": 1.769, "bond_order": 0.57, "charge": -0.97, "hydrogen_bonds_accepted": 0, "angle_from_the_leaving_atom": 178}, {"atoms": "Si4–O11", "group": "OH", "length_ang": 1.704, "bond_order": 0.65, "charge": -0.9, "hydrogen_bonds_accepted": 1, "angle_from_the_leaving_atom": 88}]}, {"point": "saddle 2", "what": "Between the two ends of its descents, Si4–O3 breaks.", "unstable_mode_per_cm": "108i", "that_mode_mostly_changes": ["O3–Si4"], "free_energy_at_25_C_kJ_per_mol": {"ωB97M-V": 35.3, "PBE0-D3(BJ)": 40.1, "r²SCAN-D4": 28.6, "LC-ωPBE-D3(BJ)": 45.4, "CCSD(T)": 38.3, "ωB97M-V in C-PCM": 36.7}, "energy_without_thermal_terms_by_ωB97M-V_kJ_per_mol": -45.1, "centre": "Si4", "centre's_charge": 1.9, "centre's_neighbours": [{"atoms": "Si4–O3", "group": "O(C), which leaves", "length_ang": 2.412, "bond_order": 0.19, "charge": -0.73, "hydrogen_bonds_accepted": 2}, {"atoms": "Si4–O5", "group": "OH", "length_ang": 1.659, "bond_order": 0.72, "charge": -0.92, "hydrogen_bonds_accepted": 0, "angle_from_the_leaving_atom": 80}, {"atoms": "Si4–O6", "group": "OH", "length_ang": 1.654, "bond_order": 0.72, "charge": -0.91, "hydrogen_bonds_accepted": 0, "angle_from_the_leaving_atom": 81}, {"atoms": "Si4–O7", "group": "OH", "length_ang": 1.677, "bond_order": 0.67, "charge": -0.94, "hydrogen_bonds_accepted": 0, "angle_from_the_leaving_atom": 175}, {"atoms": "Si4–O8", "group": "OH", "length_ang": 1.642, "bond_order": 0.75, "charge": -0.93, "hydrogen_bonds_accepted": 0, "angle_from_the_leaving_atom": 84}], "other_imaginary_modes_counted_as_real_per_cm": ["22i"]}, {"point": "the products' complex", "molecules": "SiH₃O₄⁻ + C₂H₆O + 3 H₂O", "free_energy_at_25_C_kJ_per_mol": {"ωB97M-V": -13.1, "PBE0-D3(BJ)": -15.9, "r²SCAN-D4": -20.0, "LC-ωPBE-D3(BJ)": -7.9, "CCSD(T)": -11.9, "ωB97M-V in C-PCM": -11.9}, "energy_without_thermal_terms_by_ωB97M-V_kJ_per_mol": -92.7, "centre": "Si4", "centre's_charge": 1.87, "centre's_neighbours": [{"atoms": "Si4–O3", "group": "OH(C), which leaves", "length_ang": 3.755, "bond_order": 0, "charge": -0.63, "hydrogen_bonds_accepted": 1}, {"atoms": "Si4–O5", "group": "OH", "length_ang": 1.659, "bond_order": 0.71, "charge": -0.96, "hydrogen_bonds_accepted": 0}, {"atoms": "Si4–O6", "group": "OH", "length_ang": 1.668, "bond_order": 0.69, "charge": -0.94, "hydrogen_bonds_accepted": 0}, {"atoms": "Si4–O7", "group": "OH", "length_ang": 1.652, "bond_order": 0.72, "charge": -0.96, "hydrogen_bonds_accepted": 0}, {"atoms": "Si4–O8", "group": "O", "length_ang": 1.591, "bond_order": 0.95, "charge": -1.09, "hydrogen_bonds_accepted": 2}]}], "barrier": {"at_25_C_kJ_per_mol": {"ωB97M-V": 48.3, "PBE0-D3(BJ)": 52.9, "r²SCAN-D4": 49.3, "LC-ωPBE-D3(BJ)": 50.0, "CCSD(T)": 51.5, "ωB97M-V in C-PCM": 48.7}, "range_over_the_methods_kJ_per_mol": 4.6, "that_range_as_percent_of_ωB97M-V's_barrier": 10, "by_ωB97M-V_it_runs": "from the reactants' complex to saddle 1", "its_parts_by_ωB97M-V_kJ_per_mol": {"energy_in_a_vacuum": 45.4, "the_continuum": 6.2, "zero_point_energy": -5.4, "thermal_enthalpy": -1.8, "minus_T_times_entropy": 3.9}, "the_same_rise_by_the_structures'_B3LYP-D4_kJ_per_mol": 64.5}, "rates": [{"celsius": 25, "barrier_by_ωB97M-V_kJ_per_mol": 48.3, "log10_of_the_rate_per_second_with_1_mol_per_L_of_etchant": {"ωB97M-V": 4.3, "PBE0-D3(BJ)": 3.5, "r²SCAN-D4": 4.1, "LC-ωPBE-D3(BJ)": 4.0, "CCSD(T)": 3.8, "ωB97M-V in C-PCM": 4.3}, "log10_of_the_dilute_rate_constant_from_the_separate_reactants_by_ωB97M-V_L_per_mol_s": 6.0}, {"celsius": 80, "barrier_by_ωB97M-V_kJ_per_mol": 51.2, "log10_of_the_rate_per_second_with_1_mol_per_L_of_etchant": {"ωB97M-V": 5.3, "PBE0-D3(BJ)": 4.5, "r²SCAN-D4": 5.5, "LC-ωPBE-D3(BJ)": 3.8, "CCSD(T)": 4.7, "ωB97M-V in C-PCM": 5.6}}], "net_reaction": {"about": "That bond's reaction with the neutral reagent, between separate molecules in the continuum with no explicit water, each at 1 mol/L but for water, which is pure. Against eight measured equilibria, ωB97M-V's net reactions are 28 kJ/mol (109%) too favourable for the four in which HF replaces a borate's OH, and 6 (47%) off on average for the rest.", "smiles": "CCO[Si](O)(O)O + O >> CCO + O[Si](O)(O)O", "free_energy_at_25_C_kJ_per_mol": {"ωB97M-V": -9.4, "PBE0-D3(BJ)": -10.3, "r²SCAN-D4": -10.3, "LC-ωPBE-D3(BJ)": -8.9, "CCSD(T)": -8.7, "ωB97M-V in C-PCM": -9.5}, "energy_without_thermal_terms_by_ωB97M-V_kJ_per_mol": 1.7}, "other_saddles_or_held_points": {"about": "These are the structures' own B3LYP-D4 energies, with no thermal terms, above the reactants' complex. None is on the paths above.", "list": [{"between": ["the reactants' complex", "an adduct"], "is_a_saddle": true, "energy_kJ_per_mol": 108.5, "changing_bonds_ang": ["Si–O 1.92", "O–H 5.11"]}]}, "starts_in_the_search": 9563, "series": ["Si(OH)₃ bound to a precursor's leftover group, in which what changes is the group that leaves", "Si(OH)₃–OC₂H₅ with each etchant"], "structures_ang": {"the separate cluster": ["C -0.822 2.044 0.171", "C 0.317 1.210 0.729", "O 0.790 0.260 -0.245", "Si 0.352 -1.303 -0.353", "O 1.045 -1.758 -1.764", "O -1.268 -1.535 -0.306", "O 0.834 -2.209 0.922", "H -0.507 2.576 -0.740", "H -1.138 2.791 0.916", "H -1.692 1.413 -0.074", "H 1.175 1.848 0.989", "H 0.005 0.683 1.646", "H 0.947 -2.678 -2.051", "H -1.819 -1.079 -0.959", "H 1.781 -2.262 1.120"], "the reactants' complex": ["C 1.755 0.215 -2.878", "C 0.611 0.930 -2.187", "O 0.050 0.081 -1.173", "Si -1.365 0.429 -0.352", "O -1.172 1.891 0.398", "O -1.707 -0.783 0.605", "O -2.527 0.817 -1.473", "O -1.659 -0.215 3.193", "O 0.540 1.364 2.538", "O 1.864 -0.513 0.910", "O 0.058 -2.588 1.336", "H 2.194 0.865 -3.651", "H 2.547 -0.048 -2.158", "H 1.404 -0.711 -3.362", "H -0.174 1.197 -2.915", "H 0.964 1.866 -1.721", "H -0.550 1.860 1.163", "H -1.724 -0.459 2.218", "H 1.377 -0.253 0.097", "H -1.459 -1.046 3.648", "H 1.103 0.725 2.041", "H -0.168 0.801 2.931", "H 1.382 -1.331 1.173", "H -2.865 0.090 -2.015", "H -0.633 -1.934 1.000", "H 0.152 -3.248 0.634"], "saddle 1": ["C 3.896 1.424 1.473", "C 2.789 0.973 0.537", "O 1.535 1.021 1.210", "Si 0.072 0.625 0.501", "O 0.363 -0.935 0.072", "O -0.845 0.900 1.855", "O 0.057 1.740 -0.730", "O -2.084 0.203 -0.395", "O -3.141 -1.919 0.652", "O -1.275 -2.845 -1.215", "O -1.956 -0.674 -2.834", "H 3.948 0.773 2.361", "H 3.725 2.459 1.813", "H 4.869 1.386 0.960", "H 2.762 1.623 -0.357", "H 2.985 -0.056 0.185", "H -0.298 -1.492 -0.392", "H -1.778 0.694 1.689", "H -0.726 1.635 -1.292", "H -2.656 0.982 -0.329", "H -2.762 -1.040 0.298", "H -2.801 -1.998 1.556", "H -1.986 -2.716 -0.546", "H -1.518 -2.216 -1.932", "H -2.011 -0.257 -1.904", "H -1.163 -0.293 -3.238"], "intermediate 1": ["C -1.511 0.676 -2.735", "C -1.390 -0.104 -1.435", "O -0.073 0.002 -0.910", "Si 0.697 -1.297 0.012", "O 0.559 -2.338 -1.310", "O -0.580 -1.238 1.147", "O 1.527 -2.573 0.915", "O 2.074 0.658 2.893", "O -0.701 1.192 2.475", "O 0.004 2.486 0.104", "O 2.048 -0.280 0.228", "H -1.268 1.740 -2.579", "H -2.540 0.616 -3.127", "H -0.826 0.275 -3.499", "H -1.648 -1.162 -1.610", "H -2.116 0.284 -0.695", "H 0.931 -3.211 -1.124", "H -0.488 -1.926 1.822", "H 1.979 -2.255 1.709", "H 1.123 0.903 2.897", "H -0.534 1.798 1.719", "H -0.750 0.310 2.037", "H -0.665 2.993 -0.379", "H -0.008 1.579 -0.315", "H 2.196 0.305 1.985", "H 1.959 0.570 -0.225"], "saddle 2": ["C -1.363 -0.575 -2.266", "C -0.031 -0.038 -1.746", "O 0.017 0.029 -0.337", "Si 2.047 0.747 0.749", "O 2.578 -0.656 0.042", "O 1.752 2.082 -0.181", "O 3.500 1.306 1.373", "O 1.163 0.570 2.121", "O -1.491 -0.334 2.603", "O -0.605 -2.221 0.777", "O -1.851 1.543 0.592", "H -2.200 0.062 -1.938", "H -1.548 -1.598 -1.899", "H -1.368 -0.603 -3.369", "H 0.788 -0.680 -2.135", "H 0.140 0.965 -2.192", "H 1.852 -1.180 -0.328", "H 0.890 2.050 -0.620", "H 3.977 0.685 1.940", "H 0.243 0.232 2.131", "H -1.820 0.342 1.966", "H -1.330 -1.126 2.041", "H -0.355 -1.357 0.287", "H -1.259 -2.652 0.208", "H -1.114 0.962 0.177", "H -2.611 1.444 0.001"], "the products' complex": ["C -1.950 0.112 -0.779", "C -2.303 1.481 -0.215", "O -1.253 2.049 0.575", "Si 2.113 0.519 -0.078", "O 2.336 -0.301 -1.503", "O 3.630 1.114 0.276", "O 1.288 1.921 -0.366", "O 1.466 -0.387 1.058", "O 0.513 -2.288 -2.098", "O -0.484 0.395 2.579", "O 0.309 -2.662 0.575", "H -2.782 -0.268 -1.393", "H -1.050 0.163 -1.411", "H -1.763 -0.614 0.028", "H -3.225 1.419 0.392", "H -2.496 2.195 -1.031", "H 1.668 -0.987 -1.742", "H 4.333 0.454 0.353", "H 0.344 1.962 -0.067", "H 0.339 -2.500 -1.143", "H -1.085 1.474 1.366", "H -0.308 -1.880 -2.415", "H 0.317 0.107 2.024", "H -0.116 0.855 3.347", "H -0.601 -2.560 0.889", "H 0.759 -1.773 0.779"]}, "run_times": ["search by a learned potential (OrbMol-v2) plus a model of solvation (26 atoms): 772 s on 32 vCPUs (AMD EPYC).", "convergence of saddles, with the descents to their ends, by B3LYP-D4 in C-PCM water, in PySCF, 4 runs (26 atoms): 495 to 4,278 s each on 8 vCPUs (AMD EPYC).", "relaxation of the lowest candidates by B3LYP-D4 in C-PCM water, in PySCF, 3 runs (26 atoms): 239 to 333 s each on 8 vCPUs (AMD EPYC, Intel Xeon).", "vibrations by B3LYP-D4 in C-PCM water, in PySCF, 6 runs (15 to 26 atoms): 134 to 766 s each on 16 vCPUs (AMD EPYC, Intel Xeon).", "def2-TZVPD single points in PySCF, in four functionals in SMD water, and in ωB97M-V also in C-PCM and a vacuum, 12 runs (3 to 26 atoms): 18 to 1,229 s each on 4 vCPUs (AMD EPYC, Intel Xeon).", "search by a learned potential (OrbMol-v2) plus a model of solvation, 2 runs (11 to 15 atoms): 109 to 298 s each on 16 vCPUs (AMD EPYC).", "relaxation of the lowest candidates by B3LYP-D4 in C-PCM water, in PySCF, 5 runs (3 to 15 atoms): 17 to 125 s each on 4 vCPUs (AMD EPYC).", "vibrations by B3LYP-D4 in C-PCM water, in PySCF, 4 runs (3 to 11 atoms): 7 to 101 s each on 4 vCPUs (AMD EPYC).", "search by a learned potential (OrbMol-v2) plus a model of solvation, 3 runs (3 to 9 atoms): 10 to 208 s each on 4 vCPUs (AMD EPYC)."]}